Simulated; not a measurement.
{"formula": "LaMn4Al8", "space_group": "I4/mmm", "property": "surface energy and work function", "of": {"face": "(1 0 1)", "terminations": ["half a plane of Al, with Al at 0.32 Å and Mn2Al2 at 1.01 Å beneath it as cut", "half a plane of Al, with LaMn2Al2 at 1.22 Å beneath it as cut"]}, "method": {"name": "r²SCAN on a slab", "program": "dft", "known_error": "In our r²SCAN tests on four faces of Fe and Ni, work functions were 0.25 to 1.0 eV too low, and Fe's mean surface energy matched measurement; other magnets' are untested."}, "notes": ["The slab was started in the crystal's magnetic order, and no other was tried at the face.", "The surface stress is rough: in our test on one face of a metal, it went from 0.8 to 1.9 N/m with the mesh and the thickness.", "The moments are sizes, for each element's outermost atoms, however deep those lie. Each is within a sphere whose radius is about 0.4 of its atom's shortest bond, so a change in that bond at the face changes the value by that alone.", "The cut leaves half of one plane on each side, and a face that ends in a whole plane can have very different values.", "The cut breaks 21.2 Al–Al (2.79 to 3.24 Å), 17.0 Mn–Al (2.61 to 2.74 Å), 10.6 La–Al (3.13 to 3.29 Å), 4.2 La–Mn (3.45 Å) and 4.2 Mn–Mn (2.57 Å) bonds per nm², for the two new faces together.", "The slab's two sides differ, so its energy and stress are their means, and any pair of numbers is in the order of the terminations.", "The slab is bare and stoichiometric. A learned potential (PET-OMat) chose its cut and starting positions, from which r²SCAN relaxed it, with its middle held. A reconstruction may have been missed, and no other thickness was tried.", "The remaining notes are on the crystal's structure and ground state.", "A non-collinear magnetic order, of which none was calculated, may be lower.", "r²SCAN can give a metal moments that are too large, or that the real one lacks, and can choose the wrong order."], "caution": "The crystal's structure or ground state is in some doubt; see the notes after the results.", "values": {"mean_surface_energy_J_per_m2": 1.47, "work_function_eV": [4.29, 3.69], "mean_tensile_surface_stress_averaged_over_directions_N_per_m": 0.3, "outer_atoms_move_out_from_slab_middle_A": [{"Al": -0.13}, {"Al": -0.07}], "moment_within_spheres_of_topmost_atoms_μB": [{"Mn": {"least": 3.33, "greatest": 3.7}}, {"Mn": 3.82}], "their_moment_within_spheres_in_the_crystal_μB": [{"Mn": 2.96}, {"Mn": 2.96}]}, "structure": {"cell": {"a": 9.047, "c": 5.142}, "sites": [["La", "2a", 0, 0, 0], ["Mn", "8f", 0.25, 0.25, 0.25], ["Al", "8i", 0.3462, 0, 0], ["Al", "8j", 0.2736, 0.5, 0]], "relaxed_in": "r²SCAN", "starting_structure": "a calculated one from the Materials Project", "slab": {"atoms": 78, "thickness_A": 13.4, "surface_cell": {"a": 9.05, "b": 10.41, "gamma": 90.0}}}, "ground_state": {"method": "r²SCAN", "program": "dft", "energy_above_hull_meV_per_atom": 17, "magnetic_order": "antiferromagnetic"}, "notes_on_the_results": {"notes": ["Another cut of this face gives 1.51 J/m², as the mean of its two sides.", "The remaining notes are on the crystal's structure and ground state.", "Against the structure on which the magnetic orders were first compared, the lowest one's relaxation strains the crystal by up to 1.7% and shifts atoms by up to 0.04 Å."]}, "run_times": {"this_property": ["The learned potential PET-OMat, first guess at the structure, which DFT may not use (26 atoms): 9 s on 4 vCPUs (AMD EPYC).", "The learned potential PET-OMat, screening and relaxations of candidate slabs, 4 runs: from 53 s (at most 96 atoms, 1 face) to 2.8 min (at most 191 atoms, 6 faces) on 16 vCPUs, summing to 5.9 min.", "r²SCAN relaxation in a fixed cell, 4 runs (spin-polarised, cell with vacuum, 5 steps): from 87 s (52 atoms, 24 k-points) to 5.6 min (78 atoms, 16 k-points) on 16 vCPUs (AMD EPYC), summing to 12 min.", "r²SCAN single point, 6 runs (spin-polarised): from 54 s (26 atoms, 528 k-points) to 4.2 min (78 atoms, 36 k-points, cell with vacuum) on 16 vCPUs (AMD EPYC), summing to 11 min.", "r²SCAN single point (78 atoms, 36 k-points, spin-polarised, cell with vacuum): 3.7 min on 32 vCPUs (AMD EPYC).", "Together these used 9.9 vCPU-hours.", "These runs were for 4 cuts of its faces together."]}}